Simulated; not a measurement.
{"film": "amorphous As₂Se₃", "guest": "Cu", "charge": "+1", "method": "Plane-wave PAW DFT in our DFT code, at Γ, in fixed periodic cells with one added atom of the guest. Many starts were proposed by a learned potential, and r²SCAN found every structure here, with a cutoff of 330 eV, coarse grids and a held total spin. Energies are single points at those structures, with a free spin and the program's search for lower electronic states, in r²SCAN, r²SCAN+rVV10 and PBEsol at 570 eV, and in HSE06 and DD-PBE0 at 510 eV. (The cutoffs are smooth, and the program's warnings quote their upper ends, 10% higher.) Another method may prefer another site, spin or path than r²SCAN's. DD-PBE0 is PBE0 with 1/ε∞ of exact exchange, here 0.13. A full shell with a wide gap was tested for a magnetic state only in r²SCAN. There is no spin–orbit coupling, and no thermal or zero-point term. A cell's highest filled and lowest empty Kohn–Sham levels are given where they lie at the guest, shifted for its images, which can put them outside the gap.", "cells": "The film is modelled by 6 periodic cells, with no surface, which were chosen from 10 for a low energy and a wide gap. First a learned NEP potential quenched them from the melt at a median rate of about 0.5 K/ps under 0.3 GPa, and the learned PET-MAD-S 1.6 annealed those. r²SCAN, in an earlier build of our DFT code, then aged each by keeping whichever of over 100 local disturbances lowered it, and r²SCAN+rVV10 relaxed it to zero stress. This record uses 2 of them.", "check_against_measurements": "r²SCAN's barriers of Ag⁺ and Au⁺ are 33% and 23% under tracers' 0.89 and 1.15 eV in bulk glass (Süptitz and Willert, phys. stat. sol. (a), 1975). In the method's main check, which it missed, singly charged ions' barriers in SiO₂ and As₂Se₃ were about a quarter too low.", "known_errors": "Cells' barriers scatter by a median 21% of their mean. A missed chain leaves a barrier too high, and a missed site too low. Searched twice as hard from another seed, 11 barriers under 2.8 eV moved by a mean of 7% (37% at worst). Higher ones are usually too high: 11 moved by a mean of 12% (39% at worst), mostly downwards. The RPA, at r²SCAN's structures, differed from 113 full shells' barriers by a mean of 4%, and VASP's r²SCAN from 14 barriers by 1%. In cells four times as large, 9 barriers at charge +1 moved by a mean of 1.4%, and 3 other saddles weren't found again. Real films have rarer and deeper traps, and other defects, than a few small cells do.", "film_alone": {"atoms_in_a_cell": {"As": 42, "Se": 63}, "density_g_per_cm3": 4.47, "r²SCAN_permittivity_at_Γ_as_a_median_of_three_cells": {"static": 10.57, "optical": 7.47}, "gap_at_Γ_eV": {"r²SCAN": 1.52, "r²SCAN+rVV10": 1.5, "PBEsol": 1.23, "HSE06": 2.0, "DD-PBE0": 2.0}, "flaws_summed_over_these_cells": {"As with 4 bonds": 1, "Se with 3 bonds": 2, "Se with 1 bonds": 1}}, "definitions": "A cell's barrier is the highest top on the lowest chain of hops found that takes the guest from its lowest site to a site at least 10 Å away, and counts from the lowest site. The search, in r²SCAN, pulled the guest from the low sites in many directions, ran elastic bands between some of them, converged the saddles that mattered, and relaxed to both sides of each. The other methods were run only at the first site and r²SCAN's one or two highest tops, so they can miss their own highest. It's that atom's own barrier, with no field and no other defect. The charge is the whole cell's, and the barrier has no correction for its images. The film's strain energy is that of its atoms as they stand, with the guest taken away, over the untouched film. Its lasting change compares the last site with the first, each emptied and relaxed. Two of the film's atoms count as bonded up to 0.33 Å over their covalent radii's sum, unless both are Si, Ge, B or P and they share two or more N, O or C neighbours. A bond is listed as broken or made only if their distance also changes by over 0.5 Å, and a metal's contacts with metals, Si or Ge aren't listed.", "this_charge's_mean_energy_over_the_stablest_at_mid-gap_eV": {"r²SCAN": 0.2, "HSE06": 0.06}, "mean_barrier_eV": {"r²SCAN": 0.79, "r²SCAN+rVV10": 0.79, "PBEsol": 0.83, "HSE06": 0.78, "DD-PBE0": 0.76}, "methods_spread_percent_of_r²SCAN's": 9, "methods_agree_on_the_cells'_order": true, "rates": {"about": "log₁₀ of the rate a second of such a move, from each method's mean barrier, with an assumed prefactor of 10¹³ a second, no field, and the film and the charge unchanged. An error of 0.2 eV is 1.5 powers of ten at 400 °C.", "100 °C": {"r²SCAN": 2.3, "r²SCAN+rVV10": 2.3, "PBEsol": 1.8, "HSE06": 2.5, "DD-PBE0": 2.7, "r²SCAN's_slowest_and_fastest_cells": [2.2, 2.5]}, "400 °C": {"r²SCAN": 7.1, "r²SCAN+rVV10": 7.1, "PBEsol": 6.8, "HSE06": 7.2, "DD-PBE0": 7.3, "r²SCAN's_slowest_and_fastest_cells": [7.0, 7.2]}}, "by_cell": {"cell 1": {"search": "111 pulls and 8 bands met 57 sites and 20 converged saddles, in 5,389 force calls, of which the last 4,258 gained little or nothing.", "barrier_eV": {"r²SCAN": 0.8, "r²SCAN+rVV10": 0.8, "PBEsol": 0.87, "HSE06": 0.91, "DD-PBE0": 0.86}, "r²SCAN": {"lowest_site": {"film's_bonds_changed": "none", "neighbours_Å": "Se 2.41, Se 2.44, Se 2.46, Se 2.53", "guest's_Bader_charge_e": 0.43, "cell's_moment_μB": 0, "film's_strain_energy_eV": 0.37, "atoms_within_3.6_Å_of_the_guest_xyz": "Se -1.80 -0.77 -1.40; Se 2.18 -0.86 -0.68; Se -0.11 -0.10 2.45; Se -0.28 2.46 -0.53; As 1.33 2.50 1.30; As 2.02 0.21 -2.83"}, "highest_top": {"distance_from_the_lowest_site_Å": 10.4, "film's_bonds_changed_since_then": "none", "neighbours_Å": "Se 2.31, Se 2.33, As 2.35", "guest's_Bader_charge_e": 0.4, "cell's_moment_μB": 0, "film's_strain_energy_eV": 0.31, "atoms_within_3.6_Å_of_the_guest_xyz": "Se -0.03 1.11 -2.02; Se -0.53 1.11 1.98; As 0.25 -2.12 0.98; Se 2.82 1.53 0.96; As 3.31 -0.67 0.45; Se -1.53 2.79 -1.24; Se -2.03 -2.46 -1.26; As -1.90 -0.39 -2.93"}, "hops": [{"top_eV": 0.35, "neighbours_at_the_top_Å": "Se 2.32, Se 2.35, Se 2.47", "next_site_eV": 0.2, "neighbours_there_Å": "Se 2.38, Se 2.43, Se 2.46, Se 2.46", "guest_moves_Å": 2.6, "film's_largest_move_Å": 1.5, "lesser_sites_passed": 2}, {"top_eV": 0.64, "neighbours_at_the_top_Å": "Se 2.35, Se 2.40, Se 2.41, Se 2.80", "next_site_eV": 0.16, "neighbours_there_Å": "Se 2.36, Se 2.41, Se 2.42, Se 2.44", "guest_moves_Å": 3.3, "film's_largest_move_Å": 1.5, "lesser_sites_passed": 2}, {"top_eV": 0.75, "neighbours_at_the_top_Å": "Se 2.33, Se 2.34, As 2.39", "next_site_eV": 0.48, "neighbours_there_Å": "Se 2.41, As 2.42, Se 2.45, Se 2.52, Se 2.87, As 3.01", "guest_moves_Å": 4.7, "film's_largest_move_Å": 1.6, "lesser_sites_passed": 2}, {"top_eV": 0.8, "neighbours_at_the_top_Å": "Se 2.31, Se 2.33, As 2.35", "next_site_eV": 0.44, "neighbours_there_Å": "Se 2.28, Se 2.28, Se 2.64", "guest_moves_Å": 3.3, "film's_largest_move_Å": 0.7, "lesser_sites_passed": 1}], "film's_bonds_changed_at_the_end": "none", "lasting_change_in_the_film_eV": 0.0}}, "cell 2": {"search": "167 pulls and 9 bands met 113 sites and 29 converged saddles, in 8,233 force calls, of which the last 3,873 gained little or nothing.", "barrier_eV": {"r²SCAN": 0.78, "r²SCAN+rVV10": 0.78, "PBEsol": 0.8, "HSE06": 0.64, "DD-PBE0": 0.66}, "r²SCAN": {"lowest_site": {"film's_bonds_changed": {"broken": {"As–Se": 2}}, "neighbours_Å": "Se 2.36, Se 2.40, As 2.42, As 2.44, Se 2.47", "guest's_Bader_charge_e": 0.4, "cell's_moment_μB": 0, "lowest_empty_level": {"over_the_film's_valence_edge_eV": 0.72, "share_on_the_guest": 0.11}, "film's_strain_energy_eV": 0.65, "atoms_within_3.6_Å_of_the_guest_xyz": "Se 0.80 -0.47 -2.17; Se 0.94 -2.11 0.67; As 0.86 2.23 0.37; As -1.30 0.01 2.06; Se -2.46 -0.24 -0.01"}, "highest_top": {"distance_from_the_lowest_site_Å": 6.7, "film's_bonds_changed_since_then": {"broken": {"As–Se": 1}, "made": {"As–Se": 2}}, "neighbours_Å": "Se 2.31, Se 2.32, Se 2.59", "guest's_Bader_charge_e": 0.45, "cell's_moment_μB": 0, "film's_strain_energy_eV": 0.36, "atoms_within_3.6_Å_of_the_guest_xyz": "Se -1.76 -0.26 1.48; Se 2.12 -0.83 -0.47; Se -1.02 -0.58 -2.32; Se 1.59 2.77 0.12; As -2.91 0.84 -1.77"}, "hops": [{"top_eV": 0.76, "neighbours_at_the_top_Å": "Se 2.36, As 2.47, As 2.49, Se 2.62, Se 2.76, Se 3.09", "next_site_eV": 0.4, "neighbours_there_Å": "Se 2.33, Se 2.40, Se 2.41, As 2.46", "guest_moves_Å": 2.5, "film's_largest_move_Å": 1.0}, {"top_eV": 0.62, "top_is": "a site with next to no barrier beside it", "neighbours_at_the_top_Å": "As 2.42, Se 2.43, Se 2.45, Se 2.61, Se 2.97", "next_site_eV": 0.4, "neighbours_there_Å": "Se 2.36, Se 2.37, As 2.38, Se 2.44", "guest_moves_Å": 1.7, "film's_largest_move_Å": 1.1, "lesser_sites_passed": 1}, {"top_eV": 0.57, "neighbours_at_the_top_Å": "Se 2.30, Se 2.31, As 2.38, Se 3.03", "next_site_eV": 0.35, "neighbours_there_Å": "Se 2.33, Se 2.37, Se 2.39, As 2.69, Se 2.82", "guest_moves_Å": 1.7, "film's_largest_move_Å": 0.3}, {"top_eV": 0.78, "neighbours_at_the_top_Å": "Se 2.31, Se 2.32, Se 2.59", "next_site_eV": 0.49, "neighbours_there_Å": "Se 2.28, Se 2.31, Se 2.52", "guest_moves_Å": 4.1, "film's_largest_move_Å": 0.7, "lesser_sites_passed": 1}, {"top_eV": 0.77, "neighbours_at_the_top_Å": "Se 2.33, Se 2.33, As 2.42", "next_site_eV": 0.57, "neighbours_there_Å": "Se 2.40, Se 2.41, As 2.47, Se 2.52, As 3.08", "guest_moves_Å": 2.7, "film's_largest_move_Å": 1.3, "lesser_sites_passed": 3}], "film's_bonds_changed_at_the_end": {"broken": {"As–Se": 1}, "made": {"As–Se": 2}}, "lasting_change_in_the_film_eV": 0.0}}}, "doubts": ["Some of these results are doubtful; see the notes after them."], "notes_on_the_results": {"doubts": ["At the lowest site in cell 1, the guest binds to or undoes a flaw of the cell's own (As with 4 bonds), which may hold some of the charge, and may be rarer in a real film.", "At the lowest site in cell 2, the guest binds to or undoes a flaw of the cell's own (Se with 1 bonds, Se with 3 bonds), which may hold some of the charge, and may be rarer in a real film."]}, "run_times": ["further relaxations at one charge, in r²SCAN at the searches' cutoff, in our DFT code, 2 runs (106 atoms): 81 to 83 s each on one H200.", "a stretch of the search for hops, in r²SCAN at the searches' cutoff, in our DFT code, 2 runs (106 atoms): 588 to 947 s each on one H200.", "bands that could complete a lower chain, in r²SCAN at the searches' cutoff, in our DFT code, 2 runs (106 atoms): 48 to 55 s each on one H100.", "single points in r²SCAN, with the search for lower states, in our DFT code, 7 runs (105 to 106 atoms): 104 to 1,693 s each on 8 vCPUs (AMD EPYC, Intel Xeon).", "single points in r²SCAN, then r²SCAN+rVV10, then PBEsol, with the search for lower states, in our DFT code, 6 runs (106 atoms): 257 to 415 s each on 8 vCPUs (AMD EPYC).", "single points in HSE06, then DD-PBE0, with the search for lower states, in our DFT code, 6 runs (106 atoms): 23 to 68 s each on one H200.", "relaxations of the film with the guest taken out, in r²SCAN at the searches' cutoff, in our DFT code, 2 runs (105 atoms): 201 to 226 s each on 4 vCPUs (AMD EPYC)."]}